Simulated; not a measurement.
{"formula": "TlSe", "space_group": "I4/mcm", "property": "formation and cohesive energy", "units": {"formation energy": "eV per atom", "cohesive energy": "eV per atom"}, "notes": ["The measured volume is a single paper's, mostly at room temperature, and other papers' can differ from it by 1 or 2%.", "These energies are for 0 K, without zero-point motion, and without spin–orbit coupling unless their method names it.", "The starting structure is a measured one from the Crystallography Open Database, with 8 atoms in the primitive cell.", "A method without structure_from relaxed the crystal itself. Its time sums all of its runs on this crystal, with any search of magnetic orders. A method with structure_from starts from that ground state, whose runs its time leaves out, and so does one with relaxed_again_from, which then relaxes the crystal by its own method. Runs on elements and free atoms, which many crystals share, are mostly left out too. Machines differ, so like runs' times can differ severalfold. K-points are counted before symmetry."], "calculated": {"learned potentials": [{"method": "MACE-MPA-0 (a learned potential that was trained on PBE), at its own relaxed structure and not DFT's", "program": "UPET 0.3.1; MACE 0.3.16; ASE 3.30", "values": {"formation energy": -0.295}, "vCPU_hours": 0.7, "longest_run": "The learned potentials MACE-MPA-0, PET-MAD, PET-OMat and PET-OMATPES, relaxation in each (28 atoms): 2.3 min on 4 vCPUs (AMD EPYC)", "time_is_shared_with": ["PET-MAD", "PET-OMATPES", "PET-OMat"]}, {"method": "PET-MAD (a learned potential that was trained on r²SCAN), at its own relaxed structure and not DFT's", "program": "UPET 0.3.1; MACE 0.3.16; ASE 3.30", "values": {"formation energy": -0.4}, "vCPU_hours": 0.7, "longest_run": "The learned potentials MACE-MPA-0, PET-MAD, PET-OMat and PET-OMATPES, relaxation in each (28 atoms): 2.3 min on 4 vCPUs (AMD EPYC)", "time_is_shared_with": ["PET-OMATPES", "PET-OMat", "MACE-MPA-0"]}, {"method": "PET-OMat (a learned potential that was trained on PBE), at its own relaxed structure and not DFT's", "program": "UPET 0.3.1; MACE 0.3.16; ASE 3.30", "values": {"formation energy": -0.286}, "vCPU_hours": 0.7, "longest_run": "The learned potentials MACE-MPA-0, PET-MAD, PET-OMat and PET-OMATPES, relaxation in each (28 atoms): 2.3 min on 4 vCPUs (AMD EPYC)", "time_is_shared_with": ["PET-MAD", "PET-OMATPES", "MACE-MPA-0"]}, {"method": "PET-OMATPES (a learned potential that was trained on r²SCAN), at its own relaxed structure and not DFT's", "program": "UPET 0.3.1; MACE 0.3.16; ASE 3.30", "values": {"formation energy": -0.376}, "vCPU_hours": 0.7, "longest_run": "The learned potentials MACE-MPA-0, PET-MAD, PET-OMat and PET-OMATPES, relaxation in each (28 atoms): 2.3 min on 4 vCPUs (AMD EPYC)", "time_is_shared_with": ["PET-MAD", "PET-OMat", "MACE-MPA-0"]}], "the local density approximation": [{"method": "LDA", "program": "our DFT code", "notes": ["Its PAW files were made for PBE, and in tests two programs' LDA formation energies typically differed by 0.01 eV per atom, and by 0.02 in oxides."], "values": {"formation energy": -0.231}, "volume_above_measured_percent": -6.4, "vCPU_hours": 0.27, "longest_run": "Our DFT code, LDA relaxation (8 atoms, 5×5×5 k-mesh, 6 steps): 31 s on 4 vCPUs (AMD EPYC)"}], "GGAs": [{"method": "AM05", "program": "VASP 6.6.1", "values": {"formation energy": -0.253}, "volume_above_measured_percent": 1.6}, {"method": "BLYP", "program": "our DFT code", "values": {"formation energy": -0.28}, "volume_above_measured_percent": 22.5, "vCPU_hours": 0.13, "longest_run": "Our DFT code, BLYP relaxation (8 atoms, 72 k-points, 9 steps): 49 s on 4 vCPUs (AMD EPYC)"}, {"method": "PBE", "program": "VASP 6.6.1", "values": {"formation energy": -0.27}, "volume_above_measured_percent": 8.7}, {"method": "PBE", "program": "our DFT code", "values": {"formation energy": -0.273}, "volume_above_measured_percent": 8.6, "vCPU_hours": 0.15, "longest_run": "Our DFT code, PBE relaxation (8 atoms, 192 k-points, 4 steps): 34 s on 4 vCPUs (Intel Xeon)"}, {"method": "PBEsol", "program": "our DFT code", "values": {"formation energy": -0.248}, "volume_above_measured_percent": -1.9, "vCPU_hours": 0.27, "longest_run": "Our DFT code, PBEsol relaxation (8 atoms, 72 k-points, 7 steps): 28 s on 4 vCPUs (AMD EPYC)"}, {"method": "PBEsol", "program": "VASP 6.6.1", "values": {"formation energy": -0.245}, "volume_above_measured_percent": -1.7}, {"method": "revPBE", "program": "our DFT code", "values": {"formation energy": -0.255}, "volume_above_measured_percent": 16.0, "vCPU_hours": 0.11, "longest_run": "Our DFT code, revPBE relaxation (8 atoms, 72 k-points, 9 steps): 42 s on 4 vCPUs (AMD EPYC)"}, {"method": "RPBE", "program": "our DFT code", "values": {"formation energy": -0.254}, "volume_above_measured_percent": 19.2, "vCPU_hours": 0.094, "longest_run": "Our DFT code, RPBE relaxation (8 atoms, 72 k-points, 9 steps): 34 s on 4 vCPUs (AMD EPYC)"}], "GGAs with dispersion forces": [{"method": "BEEF-vdW", "program": "VASP 6.6.1", "values": {"formation energy": -0.285}, "volume_above_measured_percent": 12.2}, {"method": "optB86b-vdW", "program": "VASP 6.6.1", "values": {"formation energy": -0.267}, "volume_above_measured_percent": 1.6}, {"method": "optB88-vdW", "program": "VASP 6.6.1", "values": {"formation energy": -0.278}, "volume_above_measured_percent": 4.8}, {"method": "PBE+D3", "program": "our DFT code", "values": {"formation energy": -0.268}, "volume_above_measured_percent": 0.6, "vCPU_hours": 0.23, "longest_run": "Our DFT code, PBE+D3 relaxation (8 atoms, 72 k-points, 8 steps): 28 s on 4 vCPUs (Intel Xeon)"}, {"method": "rev-vdW-DF2", "program": "VASP 6.6.1", "values": {"formation energy": -0.263}, "volume_above_measured_percent": 2.4}, {"method": "revPBE+D3", "program": "our DFT code", "values": {"formation energy": -0.27}, "volume_above_measured_percent": -0.6, "vCPU_hours": 0.3, "longest_run": "Our DFT code, revPBE+D3 single point with band energies (8 atoms, 192 k-points, bands at 351 k-points): 27 s on 16 vCPUs (AMD EPYC)"}, {"method": "rVV10", "program": "VASP 6.6.1", "values": {"formation energy": -0.254}, "volume_above_measured_percent": 6.7}, {"method": "vdW-DF-cx", "program": "VASP 6.6.1", "values": {"formation energy": -0.257}, "volume_above_measured_percent": -1.4}, {"method": "vdW-DF2", "program": "VASP 6.6.1", "values": {"formation energy": -0.288}, "volume_above_measured_percent": 20.2}, {"method": "vdW-DF3-opt2", "program": "VASP 6.6.1", "values": {"formation energy": -0.258}, "volume_above_measured_percent": 1.3}, {"method": "BEEF-vdW, with its ensemble's spread", "program": "VASP 6.6.1", "relaxed_again_from": "r²SCAN+rVV10", "uncertainty_of_the_calculation": {"formation energy": 0.07}, "values": {"formation energy": -0.285}}], "meta-GGAs": [{"method": "LAK", "program": "VASP 6.6.1", "values": {"formation energy": -0.343}, "volume_above_measured_percent": 14.3}, {"method": "MS2", "program": "VASP 6.6.1", "values": {"formation energy": -0.26}, "volume_above_measured_percent": 1.1}, {"method": "OFR2", "program": "VASP 6.6.1", "notes": ["In our tests this functional took one or more elements, which it isn't run on, to energies that seem too low by over 0.1 eV per atom. A compound could do the same."], "values": {"formation energy": -0.324}, "volume_above_measured_percent": 0.0}, {"method": "revTPSS", "program": "VASP 6.6.1", "notes": ["In our tests this functional took one or more elements, which it isn't run on, to energies that seem too low by over 0.1 eV per atom. A compound could do the same."], "values": {"formation energy": -0.29}, "volume_above_measured_percent": 0.5}, {"method": "r²SCAN", "program": "our DFT code", "values": {"formation energy": -0.377, "cohesive energy": 2.68}, "volume_above_measured_percent": 4.8, "vCPU_hours": 0.16, "longest_run": "Our DFT code, r²SCAN relaxation (8 atoms, 192 k-points, 4 steps): 35 s on 4 vCPUs (AMD EPYC)"}, {"method": "r²SCAN", "program": "VASP 6.6.1", "values": {"formation energy": -0.375, "cohesive energy": 2.68}, "volume_above_measured_percent": 4.8}, {"method": "r²SCAN", "program": "ABINIT 10.8.3", "values": {"formation energy": -0.375}, "volume_above_measured_percent": 4.9}, {"method": "r²SCAN+D3", "program": "our DFT code", "values": {"formation energy": -0.377}, "volume_above_measured_percent": 1.6, "vCPU_hours": 0.18, "longest_run": "Our DFT code, r²SCAN+D3 relaxation (8 atoms, 192 k-points, 4 steps): 40 s on 4 vCPUs (AMD EPYC)"}, {"method": "r²SCAN+D4", "program": "our DFT code", "values": {"formation energy": -0.383}, "volume_above_measured_percent": 5.2, "vCPU_hours": 0.18, "longest_run": "Our DFT code, r²SCAN+D4 relaxation (8 atoms, 192 k-points, 4 steps): 39 s on 4 vCPUs (AMD EPYC)"}, {"method": "r²SCAN+rVV10", "program": "our DFT code", "values": {"formation energy": -0.371, "cohesive energy": 2.9}, "volume_above_measured_percent": 0.9, "vCPU_hours": 0.36, "longest_run": "Our DFT code, r²SCAN+rVV10 relaxation (8 atoms, 72 k-points, 6 steps): 68 s on 4 vCPUs (AMD EPYC)"}, {"method": "r²SCAN-L", "program": "VASP 6.6.1", "notes": ["In our tests this functional took one or more elements, which it isn't run on, to energies that seem too low by over 0.1 eV per atom. A compound could do the same."], "values": {"formation energy": -0.371}, "volume_above_measured_percent": 5.9}, {"method": "SCAN", "program": "VASP 6.6.1", "values": {"formation energy": -0.29}, "volume_above_measured_percent": 3.3}, {"method": "r²SCAN+rVV10, corrected for spin–orbit coupling", "program": "our DFT code", "structure_from": "r²SCAN+rVV10", "spin_orbit_shift_from": {"formation energy": "r²SCAN+rVV10+SOC in our DFT code", "cohesive energy": "r²SCAN+rVV10+SOC in our DFT code"}, "values": {"formation energy": -0.329}, "vCPU_hours": 0.14, "longest_run": "Our DFT code, r²SCAN+rVV10+SOC single point with band energies (8 atoms, 45 k-points, bands at 12 k-points): 32 s on 16 vCPUs (Intel Xeon)"}, {"method": "r²SCAN, corrected for spin–orbit coupling", "program": "our DFT code", "structure_from": "r²SCAN", "spin_orbit_shift_from": {"formation energy": "r²SCAN+SOC in our DFT code", "cohesive energy": "r²SCAN+SOC in our DFT code"}, "values": {"formation energy": -0.335}, "vCPU_hours": 0.043, "longest_run": "Our DFT code, r²SCAN+SOC single point with band energies (8 atoms, 45 k-points, bands at 12 k-points): 39 s on 4 vCPUs (AMD EPYC)"}], "hybrid functionals": [{"method": "B3LYP", "program": "our DFT code", "values": {"formation energy": -0.348}, "volume_above_measured_percent": 16.9, "vCPU_hours": 1.9, "longest_run": "Our DFT code, B3LYP single point with band energies (8 atoms, 4×4×4 k-mesh, bands at 4 k-points): 3.1 min on 16 vCPUs (Intel Xeon)"}, {"method": "HSE06", "program": "our DFT code", "values": {"formation energy": -0.333}, "volume_above_measured_percent": 5.6, "vCPU_hours": 1.4, "longest_run": "Our DFT code, HSE06 relaxation (8 atoms, 32 k-points, 5 steps): 2.6 min on 16 vCPUs (AMD EPYC)"}, {"method": "HSE06", "program": "VASP 6.6.1", "values": {"formation energy": -0.337}, "volume_above_measured_percent": 5.9}, {"method": "HSE06+D3", "program": "our DFT code", "values": {"formation energy": -0.339}, "volume_above_measured_percent": -3.9, "vCPU_hours": 2.0, "longest_run": "Our DFT code, HSE06+D3 relaxation (8 atoms, 32 k-points, 5 steps): 2.5 min on 16 vCPUs (AMD EPYC)"}, {"method": "HSEsol", "program": "our DFT code", "values": {"formation energy": -0.326}, "volume_above_measured_percent": -1.2, "vCPU_hours": 2.5, "longest_run": "Our DFT code, HSEsol relaxation (8 atoms, 32 k-points, 6 steps): 3.4 min on 16 vCPUs (AMD EPYC)"}, {"method": "PBE0", "program": "our DFT code", "values": {"formation energy": -0.352}, "volume_above_measured_percent": 5.3, "vCPU_hours": 1.4, "longest_run": "Our DFT code, PBE0 relaxation (8 atoms, 32 k-points, 5 steps): 3.0 min on 16 vCPUs (AMD EPYC)"}, {"method": "r²SCAN0", "program": "our DFT code", "values": {"formation energy": -0.427}, "volume_above_measured_percent": 3.8, "vCPU_hours": 1.2, "longest_run": "Our DFT code, r²SCAN0 relaxation (8 atoms, 32 k-points, 5 steps): 2.0 min on 16 vCPUs (Intel Xeon)"}, {"method": "r²SCANh", "program": "our DFT code", "values": {"formation energy": -0.397}, "volume_above_measured_percent": 4.3, "vCPU_hours": 0.86, "longest_run": "Our DFT code, r²SCANh relaxation (8 atoms, 32 k-points, 4 steps): 1.9 min on 16 vCPUs (AMD EPYC)"}, {"method": "HSE06, corrected for spin–orbit coupling", "program": "our DFT code", "structure_from": "HSE06", "spin_orbit_shift_from": {"formation energy": "r²SCAN+SOC in our DFT code"}, "values": {"formation energy": -0.292}, "vCPU_hours": 0.86, "longest_run": "Our DFT code, HSE06+SOC single point with band energies (8 atoms, 3×3×3 k-mesh, bands at 3 k-points): 3.1 min on 16 vCPUs (AMD EPYC)"}], "the RPA": [{"method": "RPA", "program": "VASP 6.6.1", "structure_from": "r²SCAN+rVV10", "uncertainty_of_the_calculation": {"formation energy": 0.03, "cohesive energy": 0.06}, "notes": ["The RPA's orbitals, r²SCAN's and not PBEsol's, were chosen here partly because they matched measured energies and volumes slightly better, in tests that may have included this crystal."], "values": {"formation energy": -0.36, "cohesive energy": 2.65}}], "quantum Monte Carlo and coupled clusters": [{"method": "AFQMC", "program": "Our DFT code; VASP 6.6.1", "structure_from": "r²SCAN+rVV10", "uncertainty_of_the_calculation": {"cohesive energy": 0.11}, "notes": ["Our DFT code calculated the energy by auxiliary-field quantum Monte Carlo (AFQMC) for the structure that r²SCAN+rVV10 relaxed, in a supercell of 8 atoms at one k-point, with a basis made from PBEsol's orbitals. VASP carried it to the infinite crystal by the random-phase approximation (RPA) on Hartree–Fock orbitals."], "values": {"cohesive energy": 2.81}}]}, "without_a_value": [{"methods": ["diffusion Monte Carlo on cohesion"], "why": "Our set-up doesn't run it: This tool has no energy for a free atom of Tl."}]}